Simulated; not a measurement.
{"material": "amorphous Ge₂₈Te₄₅S₁₇Se₁₀", "nominal_atomic_percent": {"Ge": 28.0, "S": 17.0, "Se": 10.0, "Te": 45.0}, "how_its_cells_were_made": "A learned potential (a NEP) cooled 6 melts of about 100 atoms (starting temperature 1200 K) at 0.7 K/ps, under 0.3 GPa, and another, PET-MAD, annealed them. VASP, in r²SCAN+rVV10 without spin, then relaxed each glass's atoms and volume at 0 K. The melts were cooled under a load, which was chosen to bring six trial glasses near their measured densities. So fast a quench leaves more disorder than a real glass has, and the composition may really crystallise or unmix.", "cell": "Number 4 of 6. One cell's values scatter about the glass's.", "atoms_in_the_cell": {"Ge": 28, "S": 17, "Se": 10, "Te": 45}, "structure": {"method": "A learned potential's quench, last relaxed in r²SCAN+rVV10 by our DFT code.", "cubic_cell_side_angstrom": 14.728, "positions_angstrom": {"Ge": [[12.07, 5.31, 1.66], [13.96, 4.98, 4.52], [2.4, 9.93, 4.07], [3.89, 8.58, 13.51], [12.45, 8.21, 12.14], [8.98, 5.29, 1.46], [4.98, 5.96, 9.51], [4.54, 7.44, 2.52], [6.53, 12.58, 11.45], [9.66, 9.55, 10.23], [11.97, 3.02, 6.11], [14.03, 14.37, 14.25], [13.07, 11.11, 5.42], [7.6, 7.59, 11.91], [8.98, 12.62, 11.51], [7.75, 1.03, 12.31], [10.32, 9.44, 12.6], [5.79, 3.99, 3.63], [12.78, 13.04, 2.53], [4.69, 11.24, 1.68], [0.41, 6.07, 13.92], [8.6, 4.38, 12.82], [6.71, 14.1, 7.83], [8.8, 1.82, 7.75], [2.55, 4.1, 5.6], [12.94, 9.4, 8.53], [3.6, 10.68, 10.98], [1.21, 11.42, 1.09]], "S": [[9.28, 0.05, 11.02], [7.41, 4.94, 14.63], [13.53, 9.65, 10.71], [1.36, 5.63, 4.42], [3.63, 11.77, 3.59], [2.3, 9.15, 11.96], [3.66, 8.2, 4.54], [8.66, 1.39, 14.33], [12.95, 6.56, 3.3], [5.43, 10.89, 12.38], [12.56, 11.44, 7.7], [3.19, 11.56, 0.04], [6.01, 12.51, 9.27], [10.57, 6.69, 0.69], [7.51, 8.95, 10.15], [5.64, 9.26, 1.57], [9.23, 6.07, 11.48]], "Se": [[12.98, 5.13, 6.71], [5.7, 14.6, 12.43], [12.12, 14.71, 0.95], [10.47, 3.7, 2.44], [8.36, 8.78, 13.8], [7.22, 3.14, 11.34], [9.82, 11.76, 9.47], [6.49, 1.69, 8.39], [4.82, 4.87, 5.69], [0.99, 9.35, 2.24]], "Te": [[2.78, 6.44, 0.15], [2.58, 13.1, 11.03], [7.37, 6.11, 3.37], [11.86, 10.66, 1.92], [13.92, 4.03, 0.33], [0.65, 13.22, 2.86], [3.64, 3.51, 2.16], [0.78, 14.09, 7.12], [10.55, 11.89, 13.44], [0.01, 8.25, 6.96], [0.41, 12.51, 9.52], [3.11, 7.43, 8.49], [13.23, 0.83, 12.07], [7.17, 1.76, 3.6], [12.49, 5.75, 11.25], [10.6, 9.73, 4.48], [6.65, 12.92, 1.29], [4.9, 13.52, 6.09], [5.32, 0.65, 1.68], [13.8, 8.27, 14.35], [3.72, 3.64, 9.64], [1.28, 10.7, 6.35], [14.29, 11.76, 13.85], [10.53, 2.81, 9.49], [7.33, 5.74, 8.25], [6.8, 11.17, 4.93], [0.98, 1.39, 11.08], [6.67, 7.66, 6.45], [3.16, 0.61, 7.47], [10.77, 7.96, 8.47], [1.59, 0.63, 0.45], [5.31, 6.39, 12.12], [12.47, 1.45, 8.13], [2.06, 2.64, 13.26], [9.14, 14.1, 6.95], [9.33, 3.43, 5.76], [8.48, 9.85, 6.69], [8.97, 11.44, 2.99], [4.41, 9.81, 8.65], [1.54, 4.18, 8.04], [2.93, 1.86, 4.3], [0.47, 5.76, 11.33], [10.48, 2.75, 13.5], [12.17, 13.68, 4.93], [13.42, 2.49, 4.0]]}}, "density": {"method": "The volume that VASP's r²SCAN+rVV10 gave after the learned potential's quench.", "known_error": "It was about 4% under the measured density in 32 chalcogenide glasses and films.", "g_per_cm3": 4.74}, "thermal_conductivity": {"method": "Calculated by the harmonic theory of Allen and Feldman, in r²SCAN+rVV10 without spin, by our plane-wave PAW DFT code. That relaxed the cell's atoms again at its volume, to 0.003 eV/Å, and found its force constants by perturbation theory, at 300 eV and Γ. They were interpolated to 4×4×4 wavevectors, with the long-ranged forces of the Born charges. A mode's diffusivity sums its couplings to the others by the heat flux, and we gave that sum's delta function a Gaussian's standard deviation of 0.38 meV, which is four spacings of the lower half of the modes. The modes have Bose–Einstein statistics, and the structure is frozen at every temperature. Anharmonicity, the long free paths of sound waves, any electrons' heat and a film's interfaces are left out.", "known_error": "It usually reads low, and it failed its check on changes. For about 35 chalcogenide glasses and films at room temperature, it gave a median of about 0.75 of the measured value, and 0.6 to 1.15 for eight in ten. Most bulk selenides read about 0.7, as did Ge₂Sb₂Te₅, the best-measured film, while one laboratory's films and two Te-rich glasses mostly read high. It followed the changes among bulk Ge–Ga–Se glasses, but among like tellurides it did worse than assuming none. Other temperatures are unchecked, and many such glasses soften or crystallise below 600 K.", "at_300_k_w_per_m_k": 0.124, "along_x_y_and_z_at_300_k_w_per_m_k": [0.134, 0.11, 0.127], "by_temperature_w_per_m_k": {"100 K": 0.114, "150 K": 0.119, "200 K": 0.122, "250 K": 0.123, "300 K": 0.124, "400 K": 0.124, "500 K": 0.125, "600 K": 0.125}}, "dielectric_response": {"method": "Perturbation theory in r²SCAN+rVV10 by our DFT code, on one shifted k-point, with the ions' part from the harmonic modes at Γ. One soft mode can dominate that part in a cell.", "known_error": "These weren't checked against measurements, and defect levels in a quenched cell's gap can inflate them. In 99 chalcogenide cells the electronic constant was a median 6% above that of a method in VASP, and the static one 9%. In this cell, the program warned that the k-points may be too few for this response.", "electronic_dielectric_constant": 10.5, "static_dielectric_constant": 14.7, "mean_born_charges_e": {"Ge": 2.32, "S": -1.81, "Se": -1.49, "Te": -0.43}}, "run_times": ["r²SCAN+rVV10 relaxation, perturbation theory with a field and Allen–Feldman sums in our DFT code (100 atoms): 1,042 s on 16 vCPUs (AMD EPYC)."]}